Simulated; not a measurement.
{"formula": "Sr2Si", "space_group": "Pnma", "property": "refractive index and optical absorption", "method": {"name": "r²SCAN by independent particles, moved to HSE06's gap, without excitons, local fields, phonons or spin–orbit coupling", "program": "dft", "known_error": "In our tests on 54 crystals with direct gaps over 1.2 eV, it missed the refractive index measured below the gap by 3% on average, while Abbe numbers were about a quarter too high, and absorption near the edge was often only half the measured."}, "values": {"refractive_index_at_long_wavelengths": 3.52, "electronic_permittivity": 12.4, "refractive_index_at_589_nm": 4.17, "refractive_index_at_589_nm_by_polarisation": {"along a": 3.92, "along b": 3.91, "along c": 4.64}, "birefringence_at_long_wavelengths": 0.041, "birefringence_at_589_nm": 0.733, "abbe_number": null, "onset_of_direct_absorption_at_1_per_μm_eV": 0.84, "onset_above_band_gap_eV": 0.03, "onset_of_direct_absorption_at_10_per_μm_eV": 1.64, "direct_absorption_at_589_nm_per_μm": 51, "efficiency_of_an_ideal_solar_cell_0.5_μm_thick_by_direct_absorption_percent": 25.1}, "structure": {"cell": {"a": 8.126, "b": 5.142, "c": 9.584}, "sites": [["Sr", "4c", 0.0178, 0.25, 0.1736], ["Sr", "4c", 0.1505, 0.25, 0.5787], ["Si", "4c", 0.2529, 0.25, 0.8986]], "relaxed_in": "r²SCAN", "starting_structure": "a measured one from the Crystallography Open Database"}, "ground_state": {"method": "r²SCAN", "program": "dft", "energy_above_hull_meV_per_atom": 0, "magnetic_order": "none"}, "notes_on_the_results": {"notes": ["Every transition is moved up by 0.19 eV, which makes the least direct gap 0.81 eV, as in HSE06. That is also its band gap.", "The transition across r²SCAN's least direct gap, at Γ, is allowed: its Kane energy 2|p|²/m is 1.7 eV, as a mean over polarisations (0.00 along a, 5.0 along b and 0.00 along c).", "Some polarisation reaches 1 per μm at 0.81 eV, and at 1.48 eV all of them do, a spread of 0.66 eV. By axis, it is first reached at 1.25 eV along a, 0.81 eV along b and 1.48 eV along c.", "Up to 8 eV, the mean ε₂, smoothed, has peaks of 20 at 2.3 eV and 2.6 at 6.9 eV.", "Light of 589 nm lies above the direct gap, so the index there is the real part of a complex one, which we haven't tested and which can change fast with the wavelength. The mean index doesn't rise from 656 nm to 486, where it is 4.88 and 3.14, so it has no Abbe number.", "Sunlight (AM1.5G) offers 53.6 mA/cm² above the band gap of 0.81 eV, of which a film 500 nm thick on a mirror, with no reflection at its front, absorbs 51.5. With only the radiative loss of a perfect absorber with that gap, a film's efficiency would be 25.1%.", "The onsets share the error of HSE06's gap. In our tests on 27 semiconductors to which it gave under 1 eV, HSE06 missed the measured gap by 0.2 eV on average.", "The remaining notes are on the crystal's structure and ground state.", "At its size, the gap in r²SCAN is typically 20 to 40% too narrow, by our tests, and can be under half the real one."]}, "run_times": {"this_property": ["HSE06 single point with band energies (12 atoms, 54 k-points, bands at 3 k-points): 60 s on 32 vCPUs (Intel Xeon).", "r²SCAN single point with independent-particle optics, 2 runs (12 atoms, 90 k-points): 19 s (1 k-point for the optics, 61 empty bands) and 6.4 min (109 empty bands) on 4 vCPUs (AMD EPYC).", "Together these used 59 vCPU-minutes."]}}